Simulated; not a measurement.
{"material": "amorphous SiO₂/largely crystalline HfO₂ with an oxide layer of 50% Ba and 50% Nd", "family": "dipole layers between amorphous silica and largely crystalline hafnia", "design": {"dopant": "Ba", "codopant": "Nd", "share": 50}, "added_cations_1e14_per_cm2": {"Ba": 3.63, "Nd": 3.63}, "method": "Learned potentials made this structure. NEP89 quenched the two films, and PET-MAD relaxed them, and then, with every mass set to 25 u, melted the middle of the stack at 5000 K, held it at 3200 K for 4.5 ps, cooled it to 1400 K in 9 ps and then to 100 K, and relaxed it. r²SCAN in our DFT code at 500 eV (PAW, Γ point, dipole correction) then relaxed it for up to 12 steps, towards 0.12 eV/Å. Atoms tagged 0 stayed where the potentials put them, and those tagged 2 moved as one body. The undoped stacks' and crystalline oxides' values were calculated beforehand in our DFT code, with the same PAW files. A threshold shift is the vacuum step of a blank, which is the same stack with a layer of HfO₂, less this stack's. The learned potential is poor for open 4f shells, so it melted La in place of Nd, and only the DFT relaxation tells the two apart. There Nd is trivalent, with its 4f electrons held in the core, so their levels are left out of the gap.", "check_against_measurements": "This method missed its check: for six elements, differences between mean shifts were 0.32 V off, where 0.25 was allowed and predicting no change gives 0.44. That supports a large change's direction, and not its size. The other quantities are unchecked. No measured shift was compared for Ba. No measured shift was compared for Nd.", "limits": "There is no silicon channel, gate metal or fixed charge, and the layer was put at the interface by hand. The potentials have no explicit long-range electrostatics. PET-MAD's energies favour large dipoles more than r²SCAN's do, so it probably exaggerates differences between layers. The slab's free faces can set its gap. The melt's height is fixed by an assumed volume for each oxide, which the added thickness mostly repeats.", "note": "This is one small glass. Its step scatters from glass to glass by 0.6 to 1.2 V, depending on the layer, so only the mean of many is a prediction. A state's shares are as our DFT code divides it among the atoms, and another division would give other shares.", "caution": "Some of these results are doubtful; see the notes after them.", "zero_of_the_shifts": "The blank only adds HfO₂ to HfO₂, which should shift nothing, yet its vacuum step lies 0.26 ± 0.05 V from that of the stack with no layer, for an unknown cause. So the zero of these shifts is unsure by about that much, and those from the blank were mostly more negative than the measured ones.", "threshold_shift_of_all_cells_V": {"mean": -1.04, "standard_error": 0.076, "cells": 128, "mean_from_the_stack_with_no_layer": -0.775}, "r2SCAN": {"vacuum_step_hafnia_less_silica_eV": -0.598, "slab_gap_eV": 4.035, "highest_filled_state_shares": {"O": 0.95, "Si": 0.0, "Hf": 0.02, "Nd": 0.01, "Ba": 0.01}, "lowest_empty_state_shares": {"O": 0.61, "Si": 0.06, "Hf": 0.13, "Nd": 0.05, "Ba": 0.15}, "threshold_shift_V": -0.754, "largest_force_left_eV_per_angstrom": 0.454, "dopants": {"Ba": {"effective_coordination_number": 4.66, "oxygen_bond_angstrom": 2.644, "share_of_its_oxygens_on_Si": 0.47, "share_of_its_oxygens_on_Hf": 0.47}, "Nd": {"effective_coordination_number": 5.54, "oxygen_bond_angstrom": 2.398, "share_of_its_oxygens_on_Si": 0.05, "share_of_its_oxygens_on_Hf": 0.91}}, "Si_O_Si_bridges": 47, "oxygens_on_one_Si": 3, "O_O_bonds": 0}, "structure_from_the_learned_potentials": {"cell_angstrom": [10.5, 10.5, 29.0], "elements": "O O O O Si O O Si O Si O Si O O O O O Si Si O O Si Si Si O Si O O O Si O O O Si Si O O O Si O Si O O Si O Si O O Si O O O O O Si O O O O O O Si O Si Si O O O Si O O Si O O Hf O O O O O Hf O Hf Hf O O O Hf Hf O Hf Hf O O Hf Hf O O O O O O O O O Hf O O Hf Hf O O O O O O O Hf O O O Hf Hf Hf O Hf Hf O O O Hf O O O Hf O O O Hf O Hf O Hf O Nd Ba O O Ba Nd O Ba O Ba O Nd O Nd O O O O", "tags": "111010101100111010101010011111110101000001110000000000011001110011110001112212122212112122222111111122121221212212112121112111222212211221112122111111111111111111", "positions_angstrom": [[2.477, 6.559, 11.712], [7.614, 8.184, 9.501], [9.842, 2.184, 11.892], [5.884, 2.443, 5.308], [0.717, 1.52, 11.304], [0.564, 1.267, 5.223], [7.208, 1.894, 11.832], [8.22, 1.629, 8.108], [8.922, 6.03, 9.147], [2.948, 5.831, 10.122], [4.979, 0.571, 7.073], [3.121, 4.092, 7.491], [6.36, 8.369, 11.982], [0.334, 8.795, 9.714], [0.431, 7.987, 12.32], [8.508, 2.124, 5.068], [8.846, 9.31, 11.466], [9.2, 8.319, 5.685], [1.522, 8.114, 8.812], [8.0, 7.351, 5.079], [5.723, 0.818, 9.791], [5.835, 0.018, 8.326], [7.658, 8.197, 11.124], [1.862, 1.843, 8.585], [3.276, 1.653, 5.439], [4.257, 7.946, 8.803], [8.527, 1.994, 9.616], [3.424, 4.909, 8.814], [0.049, 5.543, 11.279], [0.959, 6.426, 12.319], [8.325, 4.191, 11.019], [1.689, 6.584, 9.302], [7.012, 6.582, 7.356], [9.042, 5.607, 10.71], [3.934, 6.487, 5.978], [2.938, 8.858, 9.206], [9.583, 1.3, 7.305], [5.411, 6.386, 5.283], [4.66, 1.943, 6.258], [0.157, 7.94, 5.036], [6.974, 6.236, 5.755], [0.707, 10.462, 11.756], [3.182, 1.994, 9.508], [8.457, 2.594, 11.088], [1.915, 0.639, 7.494], [9.534, 1.0, 5.701], [1.792, 3.168, 7.623], [2.84, 7.321, 5.118], [8.152, 7.243, 8.316], [7.395, 0.229, 7.92], [2.162, 9.77, 5.233], [4.149, 7.168, 7.419], [7.429, 4.682, 5.437], [3.195, 5.057, 6.203], [1.643, 8.293, 5.616], [2.109, 2.145, 11.877], [4.304, 6.887, 10.051], [9.048, 9.944, 5.434], [7.467, 2.858, 7.35], [8.283, 6.737, 11.602], [4.774, 2.744, 11.415], [5.701, 1.358, 11.356], [4.41, 3.12, 7.347], [1.981, 0.748, 5.848], [3.261, 2.831, 10.882], [0.686, 1.666, 9.69], [5.44, 9.003, 8.637], [2.851, 4.38, 11.025], [7.337, 3.072, 5.742], [9.196, 7.953, 7.288], [1.437, 8.235, 7.212], [10.444, 9.108, 11.262], [4.777, 3.062, 15.613], [6.578, 6.253, 17.187], [2.252, 0.518, 23.536], [0.5, 6.916, 23.96], [7.34, 2.32, 16.329], [2.256, 9.764, 21.952], [0.444, 3.366, 20.232], [5.753, 9.772, 21.948], [9.251, 0.519, 23.534], [5.752, 7.245, 22.149], [9.419, 9.838, 19.856], [5.752, 0.521, 23.533], [2.415, 3.198, 18.363], [0.548, 5.853, 20.02], [5.752, 1.995, 22.143], [7.587, 7.344, 18.525], [7.503, 8.358, 22.432], [7.503, 4.476, 23.905], [5.752, 5.771, 23.537], [0.504, 3.104, 22.434], [4.004, 4.475, 23.909], [1.704, 3.511, 15.626], [0.527, 7.272, 18.526], [3.146, 2.656, 16.628], [8.842, 0.911, 18.827], [5.967, 3.791, 18.072], [0.621, 7.635, 16.324], [0.714, 0.428, 19.7], [0.502, 4.474, 23.905], [9.253, 7.24, 22.139], [4.126, 5.809, 19.308], [7.505, 6.918, 23.959], [7.482, 8.83, 20.218], [7.503, 3.108, 22.431], [2.252, 7.237, 22.146], [3.894, 0.476, 19.604], [4.001, 8.356, 22.436], [6.455, 4.383, 16.122], [7.503, 9.726, 23.907], [0.501, 9.724, 23.903], [7.495, 3.298, 20.241], [2.252, 1.987, 22.144], [3.991, 8.52, 20.354], [9.346, 6.107, 18.106], [4.0, 6.917, 23.964], [9.334, 4.689, 19.774], [9.254, 1.99, 22.145], [2.914, 0.725, 16.639], [1.91, 5.851, 17.886], [7.429, 2.274, 18.348], [4.002, 3.107, 22.434], [5.648, 4.646, 19.874], [9.283, 8.571, 18.334], [2.393, 9.825, 19.905], [2.252, 5.767, 23.538], [5.752, 4.523, 21.95], [4.002, 1.667, 23.96], [4.004, 9.725, 23.909], [1.714, 9.373, 16.291], [7.501, 1.668, 23.958], [9.25, 9.768, 21.949], [3.528, 8.74, 15.56], [5.528, 9.789, 19.778], [9.253, 4.517, 21.948], [0.502, 1.665, 23.963], [0.969, 5.802, 13.782], [2.313, 4.663, 19.715], [5.74, 8.563, 18.132], [9.252, 5.77, 23.532], [2.119, 8.766, 18.16], [0.503, 8.353, 22.431], [2.255, 4.516, 21.953], [5.41, 10.484, 16.288], [3.902, 8.833, 12.316], [0.278, 0.236, 16.104], [8.194, 4.952, 15.264], [7.198, 7.249, 14.342], [4.136, 6.93, 17.22], [7.051, 9.621, 15.232], [3.371, 4.491, 13.738], [0.529, 8.484, 20.298], [8.754, 0.874, 14.67], [7.409, 5.926, 19.898], [0.368, 1.905, 18.062], [4.037, 3.508, 20.399], [10.471, 5.282, 15.929], [5.149, 5.672, 15.15], [9.191, 3.517, 18.096], [6.188, 0.703, 18.443], [5.082, 0.4, 12.431]]}, "structure_after_r2SCAN": {"cell_angstrom": [10.5, 10.5, 29.0], "elements": "O O O O Si O O Si O Si O Si O O O O O Si Si O O Si Si Si O Si O O O Si O O O Si Si O O O Si O Si O O Si O Si O O Si O O O O O Si O O O O O O Si O Si Si O O O Si O O Si O O Hf O O O O O Hf O Hf Hf O O O Hf Hf O Hf Hf O O Hf Hf O O O O O O O O O Hf O O Hf Hf O O O O O O O Hf O O O Hf Hf Hf O Hf Hf O O O Hf O O O Hf O O O Hf O Hf O Hf O Nd Ba O O Ba Nd O Ba O Ba O Nd O Nd O O O O", "tags": "111010101100111010101010011111110101000001110000000000011001110011110001112212122212112122222111111122121221212212112121112111222212211221112122111111111111111111", "positions_angstrom": [[2.488, 6.577, 11.647], [7.627, 8.188, 9.494], [9.844, 2.176, 11.871], [5.884, 2.443, 5.308], [0.72, 1.513, 11.289], [0.564, 1.267, 5.223], [7.201, 1.897, 11.808], [8.22, 1.629, 8.108], [8.919, 6.009, 9.099], [2.975, 5.834, 10.1], [4.979, 0.571, 7.073], [3.121, 4.092, 7.491], [6.411, 8.311, 11.998], [0.356, 8.789, 9.704], [0.427, 7.949, 12.293], [8.508, 2.124, 5.068], [8.87, 9.31, 11.454], [9.2, 8.319, 5.685], [1.548, 8.111, 8.808], [8.0, 7.351, 5.079], [5.722, 0.833, 9.77], [5.835, 0.018, 8.326], [7.689, 8.189, 11.115], [1.862, 1.843, 8.585], [3.276, 1.653, 5.439], [4.275, 7.943, 8.807], [8.539, 1.998, 9.607], [3.446, 4.903, 8.803], [0.087, 5.523, 11.163], [0.971, 6.389, 12.232], [8.333, 4.188, 10.999], [1.72, 6.574, 9.254], [7.012, 6.582, 7.356], [9.063, 5.587, 10.656], [3.934, 6.487, 5.978], [2.957, 8.856, 9.198], [9.583, 1.3, 7.305], [5.411, 6.386, 5.283], [4.66, 1.943, 6.258], [0.157, 7.94, 5.036], [6.974, 6.236, 5.755], [0.704, 10.455, 11.763], [3.177, 2.001, 9.508], [8.452, 2.591, 11.082], [1.915, 0.639, 7.494], [9.534, 1.0, 5.701], [1.792, 3.168, 7.623], [2.84, 7.321, 5.118], [8.152, 7.243, 8.316], [7.395, 0.229, 7.92], [2.162, 9.77, 5.233], [4.149, 7.168, 7.419], [7.429, 4.682, 5.437], [3.195, 5.057, 6.203], [1.643, 8.293, 5.616], [2.097, 2.151, 11.862], [4.342, 6.869, 10.031], [9.048, 9.944, 5.434], [7.467, 2.858, 7.35], [8.348, 6.734, 11.556], [4.776, 2.741, 11.411], [5.7, 1.352, 11.346], [4.41, 3.12, 7.347], [1.981, 0.748, 5.848], [3.264, 2.831, 10.891], [0.683, 1.644, 9.675], [5.454, 8.999, 8.616], [2.878, 4.387, 11.008], [7.337, 3.072, 5.742], [9.196, 7.953, 7.288], [1.437, 8.235, 7.212], [10.463, 9.094, 11.248], [5.034, 2.9, 15.313], [7.003, 6.029, 16.903], [2.768, 0.226, 23.175], [1.015, 6.625, 23.599], [7.59, 1.897, 16.045], [2.771, 9.473, 21.591], [0.95, 3.05, 19.842], [6.269, 9.48, 21.588], [9.767, 0.227, 23.173], [6.268, 6.953, 21.788], [9.932, 9.553, 19.501], [6.268, 0.23, 23.172], [2.935, 2.84, 17.865], [1.078, 5.525, 19.64], [6.268, 1.703, 21.782], [8.066, 7.096, 18.224], [8.019, 8.067, 22.071], [8.019, 4.184, 23.544], [6.268, 5.479, 23.176], [1.02, 2.812, 22.073], [4.519, 4.184, 23.548], [1.826, 3.198, 15.258], [1.03, 6.964, 18.156], [3.369, 2.256, 16.049], [9.373, 0.652, 18.493], [6.526, 3.552, 17.769], [0.931, 7.362, 16.061], [1.23, 0.109, 19.379], [1.018, 4.182, 23.544], [9.769, 6.948, 21.778], [4.62, 5.534, 18.949], [8.021, 6.627, 23.598], [7.979, 8.534, 19.876], [8.019, 2.817, 22.07], [2.768, 6.945, 21.785], [4.352, 0.115, 19.034], [4.517, 8.065, 22.075], [6.74, 4.152, 15.834], [8.018, 9.434, 23.546], [1.017, 9.432, 23.542], [8.056, 3.043, 19.9], [2.768, 1.695, 21.784], [4.5, 8.228, 20.003], [9.802, 5.827, 17.803], [4.516, 6.625, 23.603], [9.852, 4.413, 19.44], [9.769, 1.698, 21.784], [3.583, 0.295, 15.989], [2.446, 5.569, 17.517], [7.99, 2.058, 18.06], [4.518, 2.816, 22.073], [6.139, 4.417, 19.535], [9.753, 8.304, 17.985], [2.893, 9.479, 19.531], [2.768, 5.476, 23.177], [6.268, 4.231, 21.59], [4.517, 1.375, 23.599], [4.519, 9.434, 23.548], [2.116, 9.012, 15.925], [8.017, 1.377, 23.597], [9.766, 9.476, 21.588], [3.642, 8.099, 14.988], [6.022, 9.518, 19.447], [9.769, 4.225, 21.587], [1.018, 1.374, 23.602], [0.983, 5.685, 13.647], [2.847, 4.32, 19.275], [6.246, 8.397, 17.764], [9.768, 5.478, 23.171], [2.668, 8.425, 17.763], [1.019, 8.062, 22.07], [2.77, 4.224, 21.592], [6.04, 10.618, 16.172], [3.983, 8.759, 12.448], [0.82, 0.063, 15.913], [8.471, 4.603, 14.975], [7.497, 7.148, 14.252], [4.605, 6.781, 16.935], [7.488, 9.505, 14.997], [3.511, 4.717, 13.672], [1.035, 8.169, 19.919], [9.258, 0.613, 14.443], [7.908, 5.665, 19.587], [0.856, 1.631, 17.82], [4.541, 3.223, 20.013], [10.66, 4.916, 15.697], [5.468, 5.528, 14.991], [9.729, 3.26, 17.673], [6.766, 0.539, 18.346], [5.089, 0.386, 12.406]]}, "notes_on_the_results": {"known_limit": "Where our DFT code holds a lanthanide's 4f shell in the core, it uses pslibrary's PAW files with an added f projector. That projector was set by agreement with VASP, so a repeat in VASP isn't wholly independent. "}, "run_times": ["melt and quench of 2 cells with the learned potential PET-MAD, 64 runs (162 atoms): 2,136 to 4,537 s each on 4 vCPUs (AMD EPYC, Intel Xeon).", "r²SCAN relaxation in our DFT code, 128 runs (162 atoms): 134 to 1,223 s each on 16 vCPUs (AMD EPYC, Intel Xeon).", "HSE06 single point in our DFT code, 4 runs (162 atoms): 414 to 756 s each on 16 vCPUs (AMD EPYC, Intel Xeon)."]}